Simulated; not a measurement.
{"formula": "Ba6IrPdAg2", "space_group": "R3", "property": "plasma frequency and Fermi velocity", "method": {"name": "r²SCAN", "program": "The DFT code and BoltzTraP2 26.3.1", "known_error": "In our tests on 28 metals, its plasma frequencies missed the measured ones by 13% in the median and were mostly too high, most of all in the magnets Fe and FeSn, at 1.7 and 2.6 times the measured."}, "notes": ["BoltzTraP2 interpolated the bands from 690 irreducible k-points. The sums over the Fermi surface are at 300 K, without spin–orbit coupling. The plasma frequency is Drude's, unscreened. All electrons are taken to have one mean free path λ, which isn't calculated. Correlations that make electrons heavier are left out."], "values": {"plasma_frequency_eV": 1.96, "rms_fermi_velocity_1e5_m_per_s": 2.81, "resistivity_times_mean_free_path_1e-16_ohm_m2": 39.5, "lowest_plasma_frequency_eV": 1.9, "highest_plasma_frequency_eV": 2.06, "resistivity_times_mean_free_path_along_best_axis_1e-16_ohm_m2": 37.6, "resistivity_times_mean_free_path_along_worst_axis_1e-16_ohm_m2": 40.5}, "structure": {"cell": {"a": 8.149, "c": 22.068}, "sites": [["Ba", "9b", 0.0043, 0.3822, 0], ["Ba", "9b", 0.0542, 0.7062, 0.8377], ["Ir", "3a", 0, 0, 0.2566], ["Pd", "3a", 0, 0, 0.7554], ["Ag", "3a", 0, 0, 0.0609], ["Ag", "3a", 0, 0, 0.5639]], "relaxed_in": "r²SCAN", "starting_structure": "a calculated one from the Alexandria database"}, "ground_state": {"method": "r²SCAN", "program": "dft", "energy_above_hull_meV_per_atom": 74, "magnetic_order": "none"}, "notes_on_the_results": {"notes": ["The plasma frequency is 1.90 eV in the ab plane and 2.06 along c, with a root mean square of 1.96. On their own k-mesh, these sums have 0.78 states per eV and atom at the Fermi level.", "The resistivity times λ is 40.5 × 10⁻¹⁶ Ω m² in the ab plane and 37.6 along c, with a harmonic mean of 39.5."]}, "run_times": {"this_property": ["r²SCAN single point with band energies, 7 runs (10 atoms, 5×5×5 k-mesh): from 15 s (bands at 90 k-points) to 98 s (bands at 690 k-points) on 16 vCPUs, summing to 5.4 min.", "BoltzTraP2, band interpolation and Boltzmann transport, 4 runs (10 atoms, 6 bands): from 2 s (40 irreducible k-points) to 3 s (690 irreducible k-points) on 4 vCPUs (Intel Xeon), summing to 9 s.", "Together these used 87 vCPU-minutes."]}}